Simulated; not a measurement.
{"formula": "Ni3B7O13Cl", "space_group": "F-43c", "property": "surface energy and band edges", "of": {"face": "(1 1 0)", "termination": "half a plane of O, with 0.5 B (out of BO) at 0.38 Å, half a plane of O at 0.70 Å, half a plane of O at 0.89 Å, half a plane of Ni2B2 at 1.13 Å, half a plane of O at 1.37 Å, half a plane of O at 1.57 Å, B0.5O (out of BO) at 1.88 Å, half a plane of O at 2.26 Å and 2 O at 2.56 Å beneath it as cut"}, "method": {"name": "r²SCAN+U (U = 2.4 eV on Ni) on a slab", "program": "dft"}, "notes": ["The cut isn't flat, but goes round some atoms.", "The cut breaks 7.9 B–O (1.46 to 1.67 Å), 5.9 Ni–O (2.01 Å) and 3.9 Ni–Cl (3.00 Å) bonds per nm², for the two new faces together.", "The slab is bare and stoichiometric. A learned potential (PET-OMat) chose its cut and starting positions, from which r²SCAN+U relaxed it, with its middle held.", "The remaining notes are on the crystal's structure and ground state.", "In our tests on oxides of divalent Mn or Ni, the gap in r²SCAN with a U was mostly too narrow, by up to 1.8 eV.", "r²SCAN+U can choose the wrong magnetic order, or give one to a crystal that really has none."], "caution": "Some of these results are doubtful; see the notes after them.", "values": {"surface_energy_J_per_m2": null, "ionisation_energy_eV": null, "electron_affinity_eV": null}, "structure": {"cell": {"a": 11.988}, "sites": [["Ni", "24c", 0, 0.25, 0.25], ["B", "24d", 0.25, 0, 0], ["B", "32e", 0.0805, 0.0805, 0.0805], ["O", "8a", 0, 0, 0], ["O", "96h", 0.0182, 0.0984, 0.1803], ["Cl", "8b", 0.25, 0.25, 0.25]], "relaxed_in": "r²SCAN+U (U = 2.4 eV on Ni)", "starting_structure": "a calculated one from the Materials Cloud three-dimensional crystals database, as copied in the data set Massive Atomic Diversity", "slab": {"atoms": 240, "thickness_A": 21.2, "surface_cell": {"a": 8.48, "b": 11.99, "gamma": 90.0}}}, "ground_state": {"method": "r²SCAN+U", "program": "dft", "energy_above_hull_meV_per_atom": 13, "magnetic_order": "antiferromagnetic"}, "notes_on_the_results": {"notes": ["More than 3.5 Å below the face, neighbouring atoms move 0.7 Å against each other as the slab relaxes, so it may no longer be a piece of this crystal. So its figures are unreliable, and none is given as a value.", "In the slab's middle, the orbitals that have a U started from the crystal's own filling. Near its faces they went on from a thinner slab's, which had started from that too. The free atoms were slightly shaken. Some or all of the outer Ni ions ended in another filling than the crystal's. The outer ions' other fillings weren't searched, and one may lie lower.", "The remaining notes are on the crystal's structure and ground state.", "The crystal lies 13 meV per atom above another structure of this formula, in space group Pca2_1."], "on_the_method": {"known_error": "None applies, since it gives no value."}}, "run_times": {"this_property": ["The learned potential PET-OMat, first guess at the structure, which DFT may not use (48 atoms): 13 s on 4 vCPUs (AMD EPYC).", "The learned potential PET-OMat, screening and relaxations of candidate slabs, 8 runs: from 7 s (at most 96 atoms) to 12 min (at most 200 atoms, 4 faces) on 16 vCPUs, summing to 36 min.", "r²SCAN+U relaxation in a fixed cell, 10 runs (spin-polarised): from 2.1 min (48 atoms, 36 k-points, 8 steps) to 55 min (144 atoms, 25 k-points, cell with vacuum, 9 steps) on 16 vCPUs, summing to 1.9 h.", "r²SCAN+U relaxation in a fixed cell, 3 runs (spin-polarised): from 11 min (48 atoms, 504 k-points, 9 steps) to 1.7 h (240 atoms, 15 k-points, cell with vacuum, 15 steps) on 32 vCPUs (Intel Xeon), summing to 2.1 h.", "r²SCAN+U single point, 23 runs (spin-polarised): from 28 s (48 atoms, 36 k-points) to 72 min (288 atoms, 6 k-points, cell with vacuum) on 16 vCPUs, summing to 6.6 h.", "r²SCAN+U single point, 5 runs (spin-polarised, cell with vacuum): from 25 min (240 atoms, 28 k-points) to 2.3 h (288 atoms, 21 k-points) on 32 vCPUs (Intel Xeon), summing to 6.8 h.", "r²SCAN+U single point with band energies, 3 runs (spin-polarised): from 10 s (48 atoms, 16 k-points, bands at 1 k-point) to 37 min (144 atoms, 49 k-points, bands at 20 k-points, cell with vacuum) on 16 vCPUs, summing to 49 min.", "r²SCAN+U single point with band energies (240 atoms, 28 k-points, bands at 17 k-points, spin-polarised, cell with vacuum): 44 min on 32 vCPUs (Intel Xeon).", "HSE06 single point (48 atoms, 16 k-points, spin-polarised): 42 s on 16 vCPUs (AMD EPYC).", "Together these used 465 vCPU-hours.", "These runs were for 8 cuts of its faces together."]}}